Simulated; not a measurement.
{"formula": "Co4Al5Si", "space_group": "C2/m", "property": "optical response and colour of a metal", "method": {"name": "r²SCAN", "program": "dft", "known_error": "In our tests on 21 metals, its reflectance near 633 nm missed the measured one by 4 percentage points in the median, but by 19 to 28 in copper, TiN and AuAl₂, and in an earlier test by 38 in VN."}, "notes": ["The spectrum is that of independent particles, without local fields or spin–orbit coupling. The free electrons' damping isn't calculated, but taken as 0.1 eV. The transitions between bands are smeared by 0.1 eV, and their lifetimes, which would smooth peaks and dips, are left out.", "A reflectance is a flat surface's at normal incidence, and the colour is that of its mirror reflection in daylight. They and ε are means over polarisations. The film is free-standing and has that mean ε, and the sunlight is AM1.5G. The sphere is far smaller than the wavelength, and a value for a range is a mean over photon energy. The dip is the lowest clear local minimum from 390 to 750 nm, and its place is only rough.", "The lowest plasmon is taken as the first energy at which ε₁ rises through zero with an ε₂ under 2, or under 5 if that zero is sharp. The strongest peak of energy loss can lie far higher. Over 8 eV ε₁ often grazes zero, so the plasmon can be many eV wide, and another zero could have counted. Its energy hasn't been tested against measurement.", "The remaining notes are on the crystal's structure and ground state.", "r²SCAN puts the magnetic metals Cr, Fe and Co too low in energy beside many of their compounds, so one that has been made can seem unstable, most of all where that element is among its competing phases."], "structure": {"cell": {"a": 12.007, "b": 3.962, "c": 5.465, "beta": 91.25}, "sites": [["Co", "4i", 0.1573, 0, 0.7424], ["Co", "4i", 0.4919, 0, 0.2601], ["Al", "2a", 0, 0, 0], ["Al", "4i", 0.3268, 0, 0.5116], ["Al", "4i", 0.3281, 0, 0.9941], ["Si", "2c", 0, 0, 0.5]], "relaxed_in": "r²SCAN", "starting_structure": "a calculated one from the Alexandria database"}, "values": {"unscreened_plasma_energy_of_free_electrons_eV": 4.33, "least_unscreened_plasma_energy_over_polarisations_eV": 3.83, "polarisation_of_plasmon_and_onset": "in the direction in which the crystal conducts best", "lowest_plasmon_eV": 18.93, "interband_onset_eV": null, "reflectance_percent": {"450 nm": 29, "550 nm": 46, "633 nm": 53, "650 nm": 55}, "permittivity_at_633_nm": {"ε1": -4.2, "ε2": 11}, "dip_in_reflectance": {"wavelength_nm": 420, "reflectance_percent": 29}, "interband_ε2": {"0.5 eV": 60, "0.75 eV": 37, "1 eV": 32, "1.25 eV": 24, "1.5 eV": 17, "2 eV": 10, "3 eV": 6.5, "5 eV": 11}, "plasmonic_quality_−ε1/ε2_at_633_nm": 0.38, "colour_CIELAB": {"L*": 73, "a*": 1, "b*": 19, "C*": 19}, "sunlight_absorbed_by_an_opaque_piece_percent": 43, "daylight_through_a_10_nm_film_percent": 43, "width_of_hyperbolic_range_eV": 0.0, "absorption_of_a_small_sphere_in_water_um2_per_um3": {"400 to 700 nm": 24, "700 to 1350 nm": 6.6}, "mean_interband_ε2_from_800_to_2500_nm": 32}, "ground_state": {"method": "r²SCAN", "program": "dft", "energy_above_hull_meV_per_atom": 99, "magnetic_order": "none"}, "notes_on_the_results": {"notes": ["The free electrons' plasma energy is 4.33 eV (5.1 along b, 4.0 at 13° from c and 3.8 at 14° from a). The plasmon is given for light polarised in the direction in which the crystal conducts best. That polarisation's ε₁ first rises through zero at 2.49 eV, but with an ε₂ of 7.1 that is too damped to count as a plasmon. The lowest zero that is sharp, or has little loss, is the plasmon at 18.93 eV.", "Up to 8 eV, the mean ε₂ of the transitions between bands has a local peak of 12 at 5.2 eV. For light polarised in the direction in which the crystal conducts best, the ε₂ of the transitions between bands is already over 1 at 0.3 eV, the lowest energy that is looked at, so no onset is given. A clear window, in which it stays under 1 just above the plasmon, is looked for only where the plasmon lies under 5 eV.", "At 633 nm, depending on the polarisation, the reflectance runs from 51 to 56%, a contrast of 5 points.", "Between 0.5 and 5 eV, a small sphere of it in water absorbs with its most prominent peak at 2.44 eV, where its cross-section for each volume is 31 μm² per μm³ and ε is −0.78 + 6.6i for the polarisation that absorbs most. By 5 eV that cross-section has risen further, to 37. The sphere's plasmon needs ε₁ near −3.5 and a small ε₂.", "From 5.28 eV to 5.56 eV, ε₁ is negative for one polarisation and positive for another. But to count as hyperbolic it has to be larger in size than ε₂ in both, and no such range is 0.05 eV wide. Within that stretch it comes nearest at 5.45 eV, where ε is −0.53 + 12i at 11° from a and 0.46 + 11i at 13° from c."]}, "run_times": {"this_property": ["r²SCAN single point with independent-particle optics (10 atoms, 480 k-points, 62 empty bands): 13 min on 16 vCPUs (AMD EPYC)."]}}